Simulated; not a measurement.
{"formula": "KNiOs2O8", "space_group": "C2/m", "property": "plasma frequency and Fermi velocity", "method": {"name": "r²SCAN+U (U = 2.4 eV on Ni)", "program": "The DFT code and BoltzTraP2 26.3.1", "known_error": "In our tests on 28 metals, its plasma frequencies missed the measured ones by 13% in the median and were mostly too high, most of all in the magnets Fe and FeSn, at 1.7 and 2.6 times the measured."}, "notes": ["BoltzTraP2 interpolated the bands from 3876 irreducible k-points. The sums over the Fermi surface are at 300 K, without spin–orbit coupling. The plasma frequency is Drude's, unscreened. All electrons are taken to have one mean free path λ, which isn't calculated. Correlations that make electrons heavier are left out.", "These figures depend on the U, and this method can leave a real Mott insulator metallic.", "These are the figures of the magnetic order that is given, and can change much with that order.", "The remaining notes are on the crystal's structure and ground state.", "The magnetic orders were compared without spin–orbit coupling, which is strong on Os, and can change which is lowest.", "r²SCAN+U can choose the wrong magnetic order, or give one to a crystal that really has none."], "caution": "Some of these results are doubtful; see the notes after them.", "values": {"plasma_frequency_eV": 0.49, "rms_fermi_velocity_1e5_m_per_s": 1.17, "resistivity_times_mean_free_path_1e-16_ohm_m2": 274, "lowest_plasma_frequency_eV": 0.04, "highest_plasma_frequency_eV": 0.81, "resistivity_times_mean_free_path_along_best_axis_1e-16_ohm_m2": 109, "resistivity_times_mean_free_path_along_worst_axis_1e-16_ohm_m2": null}, "structure": {"cell": {"a": 8.074, "b": 6.146, "c": 7.015, "beta": 109.18}, "sites": [["K", "2a", 0, 0, 0], ["Ni", "2c", 0, 0, 0.5], ["Os", "4i", 0.4454, 0, 0.7546], ["O", "4i", 0.2499, 0, 0.5383], ["O", "4i", 0.3424, 0, 0.9486], ["O", "8j", 0.0362, 0.2509, 0.713]], "relaxed_in": "r²SCAN+U (U = 2.4 eV on Ni)", "starting_structure": "a calculated one from the Alexandria database"}, "ground_state": {"method": "r²SCAN+U", "program": "dft", "energy_above_hull_meV_per_atom": 97, "magnetic_order": "antiferromagnetic"}, "notes_on_the_results": {"notes": ["The plasma frequency is 0.81 eV along b, 0.27 along a and 0.04 normal to the ab plane, with a root mean square of 0.49. On their own k-mesh, these sums have 0.093 states per eV and atom at the Fermi level.", "The resistivity times λ is 109 × 10⁻¹⁶ Ω m² along b, 584 along a and 17000 normal to the ab plane, with a harmonic mean of 274. A product of over 999 isn't given as a value, since it is only rough, and the k-mesh's noise can make it far too low.", "A plasma frequency under 0.2 eV may be mostly the k-mesh's noise.", "In this method it has few carriers, whose number rests on a slight overlap of the bands, so these figures are only rough.", "The remaining notes are on the crystal's structure and ground state.", "The crystal comes out as a metal with its U, which suits insulators: a U favours moments, and an order of charges or orbitals that would open a gap can be missed.", "Spin–orbit coupling takes the ground state's density of states at the Fermi level from 0.15 to 0.18 per eV per atom."]}, "run_times": {"this_property": ["r²SCAN+U single point with band energies, 15 runs (24 atoms, 120 k-points, spin-polarised): from 47 s (bands at 70 k-points) to 4.8 min (bands at 669 k-points) on 16 vCPUs (Intel Xeon), summing to 43 min.", "BoltzTraP2, band interpolation and Boltzmann transport, 4 runs (24 atoms, 6 bands): from 2 s (70 irreducible k-points) to 7 s (1,337 irreducible k-points) on 4 vCPUs (AMD EPYC), summing to 14 s.", "BoltzTraP2, band interpolation and Boltzmann transport (24 atoms, 6 bands, 3,876 irreducible k-points): 27 s on 32 vCPUs (AMD EPYC).", "Together these used 12 vCPU-hours."]}}